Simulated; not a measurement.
{"formula": "Fe6Ge2Si", "space_group": "P-62m", "property": "phonon spectrum", "method": {"name": "harmonic phonons by finite displacements in r²SCAN", "program": "The DFT code for the forces and phonopy 4.13 for the interpolation, with our own scripts for the force constants and sums", "known_error": "In our tests on crystals that r²SCAN makes magnetic metals, the highest optical frequency at Γ, without any longitudinal shift, was typically 4% from the measured one and at worst 19% (12 crystals), but it gave a stable ferromagnet (hcp Co) a large imaginary mode in two programs."}, "notes": ["The force constants are from frozen waves at 6 distinct wavevectors, on a superlattice that is at least 12 Å across.", "The electrons are smeared by 0.15 eV, which weakens any anomaly that comes from the Fermi surface.", "The sums over the modes are given whether or not the crystal survives to each temperature, and leave out anharmonicity, thermal expansion, the electrons' part and the spins' part.", "The k-points can move a metal's low modes far: in our tests a denser mesh raised one by half in one metal, and made a large imaginary one real in another.", "An instability that the Fermi surface causes between the calculated wavevectors could be missed, as could a weak one to a uniform strain.", "The Debye temperature is that of a Debye spectrum with the same mean frequency, and can lie far from the usual one, which rests on the sound waves.", "The dispersion's lines are in the reciprocal axes of the conventional cell, and run from Γ up to the wave that doubles the primitive cell. A point with * is interpolated, which is least sure for the lowest branches, and can make a real mode imaginary.", "The remaining notes are on the crystal's structure and ground state.", "r²SCAN puts the magnetic metals Cr, Fe and Co too low in energy beside many of their compounds, so one that has been made can seem unstable, most of all where that element is among its competing phases.", "r²SCAN can give a metal moments that are too large, or that the real one lacks, and can choose the wrong order."], "structure": {"cell": {"a": 6.446, "c": 3.04}, "sites": [["Fe", "3f", 0.262, 0, 0], ["Fe", "3g", 0.6151, 0, 0.5], ["Ge", "2c", "1/3", "2/3", 0], ["Si", "1b", 0, 0, 0.5]], "relaxed_in": "r²SCAN", "starting_structure": "a calculated one from the Open Quantum Materials Database"}, "values": {"has_imaginary_modes": false, "highest_frequency_cm-1": 478, "optical_frequencies_at_gamma_cm-1": [75, 75, 101, 150, 150, 151, 165, 170, 170, 195, 200, 200, 208, 208, 214, 230, 270, 278, 278, 291, 291, 421, 421, 444], "frequencies_at_zone_boundary_cm-1": {"M": [56, 74, 89, 94, 113, 123, 146, 146, 165, 172, 177, 181, 190, 193, 201, 204, 206, 210, 223, 241, 272, 287, 294, 302, 423, 429, 446], "A": [78, 124, 124, 124, 124, 148, 159, 159, 168, 168, 183, 192, 192, 223, 226, 226, 230, 239, 241, 248, 276, 276, 305, 305, 419, 419, 473], "L": [95, 103, 127, 129, 134, 138, 142, 155, 166, 180, 184, 186, 199, 226, 229, 231, 232, 242, 242, 252, 280, 285, 286, 297, 415, 418, 478]}, "dispersion_cm-1": {"(ζ, 0, 0)": {"ζ = 0": [0, 0, 0, 75, 75, 101, 150, 150, 151, 165, 170, 170, 195, 200, 200, 208, 208, 214, 230, 270, 278, 278, 291, 291, 421, 421, 444], "ζ = 1/4*": [40, 50, 74, 84, 94, 106, 134, 156, 158, 168, 170, 183, 189, 197, 201, 207, 209, 213, 234, 247, 273, 290, 291, 297, 422, 425, 445], "ζ = 1/2": [56, 74, 89, 94, 113, 123, 146, 146, 165, 172, 177, 181, 190, 193, 201, 204, 206, 210, 223, 241, 272, 287, 294, 302, 423, 429, 446]}, "(ζ, ζ, 0)": {"ζ = 0": [0, 0, 0, 75, 75, 101, 150, 150, 151, 165, 170, 170, 195, 200, 200, 208, 208, 214, 230, 270, 278, 278, 291, 291, 421, 421, 444], "ζ = 1/3*": [66, 100, 100, 102, 102, 104, 148, 148, 161, 175, 178, 192, 192, 201, 201, 206, 206, 206, 219, 219, 283, 283, 291, 306, 427, 427, 447], "ζ = 1/2": [56, 74, 89, 94, 113, 123, 146, 146, 165, 172, 177, 181, 190, 193, 201, 204, 206, 210, 223, 241, 272, 287, 294, 302, 423, 429, 446]}, "(0, 0, ζ)": {"ζ = 0": [0, 0, 0, 75, 75, 101, 150, 150, 151, 165, 170, 170, 195, 200, 200, 208, 208, 214, 230, 270, 278, 278, 291, 291, 421, 421, 444], "ζ = 1/4": [86, 86, 103, 104, 104, 124, 129, 130, 130, 192, 194, 194, 202, 202, 217, 219, 219, 235, 235, 256, 274, 274, 296, 296, 419, 419, 469], "ζ = 1/2": [78, 124, 124, 124, 124, 148, 159, 159, 168, 168, 183, 192, 192, 223, 226, 226, 230, 239, 241, 248, 276, 276, 305, 305, 419, 419, 473]}}, "density_of_states": {"bin_width_cm-1": 25, "percent_of_modes": [0, 1, 2, 7, 9, 8, 8, 15, 10, 13, 2, 13, 1, 0, 0, 0, 7, 1, 2, 1]}, "mean_frequency_cm-1": 216, "mean_frequency_by_element_cm-1": {"Fe": 198, "Ge": 189, "Si": 377}, "debye_temperature_of_the_mean_frequency_K": 414, "widest_gap_cm-1": 109, "branch_groups": [{"branches": 24, "range_cm-1": [0, 306], "kinetic_energy_percent": {"Fe": 73, "Ge": 25}}, {"branches": 2, "range_cm-1": [415, 429], "kinetic_energy_percent": {"Si": 79, "Fe": 21}}, {"branches": 1, "range_cm-1": [444, 478], "kinetic_energy_percent": {"Si": 82, "Fe": 18}}], "zero_point_energy_meV_per_atom": 40.2, "vibrational_free_energy_meV_per_atom": {"50 K": 40, "100 K": 38, "200 K": 23, "298 K": -1, "600 K": -117, "1000 K": -328}, "vibrational_entropy_J_per_K_mol_atoms": {"50 K": 1.8, "100 K": 7.7, "200 K": 19.3, "298 K": 27.9, "600 K": 44.4, "1000 K": 56.9}, "isochoric_heat_capacity_J_per_K_mol_atoms": {"50 K": 4.6, "100 K": 12.8, "200 K": 20.1, "298 K": 22.5, "600 K": 24.3, "1000 K": 24.7}, "isochoric_specific_heat_at_298_K_J_per_g_K": 0.398, "mean_on_site_force_constant_N_per_m": {"Fe": 147, "Ge": 179, "Si": 259}, "rms_displacement_along_one_axis_at_298_K_Å": {"Fe": 0.078, "Ge": 0.075, "Si": 0.073}, "rms_displacement_along_one_axis_at_0_K_Å": {"Fe": 0.042, "Ge": 0.039, "Si": 0.045}, "rms_displacement_by_axis_at_298_K_Å": {"Fe": {"c": 0.075, "perpendicular to c": 0.079}, "Ge": {"c": 0.083, "perpendicular to c": 0.072}, "Si": {"c": 0.07, "perpendicular to c": 0.074}}}, "ground_state": {"method": "r²SCAN", "program": "dft", "energy_above_hull_meV_per_atom": 53, "magnetic_order": "ferromagnetic"}, "notes_on_the_results": {"notes": ["The zone's boundary is listed only where a wave doubles the cell. The softest mode there has 66% of its kinetic energy on Fe and 34% on Ge, and moves the atoms mostly perpendicular to c. Fe moves furthest.", "The forces are those of its calculated ferromagnetic order at 0 K."]}, "run_times": {"this_property": ["r²SCAN single point (9 atoms, 1,024 k-points, spin-polarised): 98 s on 4 vCPUs (Intel Xeon).", "r²SCAN single point, 39 runs (spin-polarised): from 53 s (9 atoms, 1,024 k-points) to 13 min (36 atoms, 256 k-points) on 16 vCPUs, summing to 3.3 h.", "phonopy, phonon spectrum and thermal properties from given force constants (9 atoms): 2 s on 4 vCPUs (AMD EPYC).", "phonopy, phonon density of states from given force constants (9 atoms): 2 s on 4 vCPUs (AMD EPYC).", "phonopy, phonon dispersion from given force constants (9 atoms): 2 s on 4 vCPUs (AMD EPYC).", "Together these used 53 vCPU-hours."]}}